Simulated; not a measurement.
{"title": "Selective deposition: MoCl₅ [molybdenum pentachloride] on a layer of the inhibitor APTES [(3-aminopropyl)triethoxysilane] on amorphous SiO₂ with 4.1 OH per nm²", "layer": {"each_molecule_binds_by": "APTES + H* → SiC₇H₁₈NO₂* + C₂H₆O", "molecules_in_the_full_cell": 2, "molecules_per_nm2": 1.4, "note": "The layer is taken as given here, whether or not it would form and last at a process's temperature."}, "notation": "A star marks what is bound to the surface, and an inhibitor's group is written as its formula in square brackets.", "series": [{"series": "Selective deposition: MoCl₅ [molybdenum pentachloride] on a layer of APTES [(3-aminopropyl)triethoxysilane] on each surface", "what_changes": "the surface"}, {"series": "Selective deposition: each precursor on a layer of APTES [(3-aminopropyl)triethoxysilane] on amorphous SiO₂ with 4.1 OH per nm²", "what_changes": "the precursor"}, {"series": "Selective deposition: MoCl₅ [molybdenum pentachloride] on a layer of each inhibitor on amorphous SiO₂ with 4.1 OH per nm²", "what_changes": "the inhibitor"}], "method": {"slab": "The slab was cut from a glass that the learned potential PET-MAD-S 1.6 quenched from the melt, and that r²SCAN+rVV10 relaxed to zero stress. Its lower part is held, and the cut bonds there are capped with H or OH. That potential chose which silanols to condense, and annealed the top, and r²SCAN+rVV10 then chose among several forms. Learned potentials proposed the layer's packing. For this record DFT relaxed all but the 34 held atoms of the slab's 157 (Si₃₁C₁₄H₄₆N₂O₆₄), in a periodic cell of 12.05 by 12.04 Å at 91° (1.45 nm²) that is 27.5 Å high. Those atoms and that height are the full layer's.", "dft": "Plane-wave PAW DFT, with a cutoff of 540 eV (around which the plane waves fade out), the Γ point alone, Gaussian smearing of 0.01 eV and a dipole correction. Each gas is one molecule in a box, at the same cutoff. Structures were converged on r²SCAN+rVV10's own forces, to 0.05 eV/Å, or at worst 0.1, unless a doubt says otherwise, by our optimiser, in which a learned potential only chooses the next point. Each energy is then a single point with a search for lower electronic states, magnetic ones included. The values in HSE06-D3(BJ), optB88-vdW and rev-vdW-DF2 are such single points on r²SCAN+rVV10's structures, and not those methods' own minima or saddles.", "search": "The structures were proposed by the potential PET-MAD (PET-MAD-S 1.6, learned from r²SCAN without spin), with D3(BJ) added. For binding, the whole precursor was dropped on the layer from up to 32 starts, and the lowest were briefly annealed with the layer. A reaction's own start counts as bound too, unless the potential's way in to it has a hump that would hinder it. A lower start behind such a hump is noted, or listed as a reaction if it binds by over 1.8 eV. Each search's energies count from the lowest, in DFT, of a few forms of the layer alone, among them any lower one that it had itself made. These reactions were searched, unless a note says otherwise: the sort that is fastest on the clean face and up to two others, at the roomiest places that the layer leaves, and the likeliest of a few sorts of attack on the inhibitor. For each, the precursor was lowered into the layer from up to 32 starts, held with its bonds half made, and annealed. The lowest structures were climbed to saddles, or scanned along those bonds. Where the top was low, the precursor was also drawn back out by stages, to look for a higher point on its way in. DFT then converged the best path's top and its products, but didn't follow the path between them. A saddle has a negative curvature in DFT along the reacting bonds, and may have soft unstable motions besides. Where none was reached, the top is a structure that springs held, without the springs' energy, which can lie above or below the true saddle. Where the way in has a top too, the values are for the one whose free energy at 500 K is estimated to be higher, and each rate takes whichever is higher by its own method and temperature. A second learned potential also annealed some of the best structures, and its structure is used where DFT found that clearly lower. A lower pose or path, or another reaction altogether, may exist.", "warnings": "The optimiser's points go through the program's interface for dynamics, which can warn of a trajectory's energy whenever the search jumps to an unrelated structure. A real change of electronic state at a given structure shows against its single point, and is then listed as a doubt.", "states": "All of these are r²SCAN+rVV10's, unless a key names another method. An atom's number is its place in the cell, and a bonded neighbour is any atom within about 1.3 times the sum of the covalent radii, which at a saddle can be a mere contact. Energies count from the surface before the step, with any arriving gas far away. Atoms' moments are Hirshfeld's. A slab's gap and edges are those of the whole thin slab at its k-points, surface states and underside included, so they aren't the material's own. The dipole is the whole cell's, and is positive where its positive end is on top. The room above a site is the mean distance to the inhibitors' nearest heavy atom from points 1.5, 3 and 4.5 Å above it, each counted up to 6 Å. Positions are those of the precursor and the atoms that hold it, with the vacuum along +z.", "rates": "Rates are by transition-state theory, from each named method's energies on r²SCAN+rVV10's structures, with a value for each temperature. The spread is the range of the methods' logarithms. rev-vdW-DF2 and optB88-vdW are close kin, so their agreement shows little. Gases are ideal, with their translation, rigid rotation, symmetry number and spin. Calculated vibrations are r²SCAN+rVV10's harmonic ones, of the whole molecule and of the surface's light atoms that it engages. A small imaginary one counts as real, and any under 50 cm⁻¹ is raised to that. Vibrations from the clean face are r²SCAN+rVV10's harmonic ones for the same sort of state without the inhibitor, so they leave out any entropy that crowding takes. Estimated vibrations come from a rule of ours, which turns a gas's rigid motions into soft vibrations and is fitted to calculated ones, so their prefactors are only typical ones. On 919 calculated states, most of them outside that fit, it misses the free energy's thermal part by 12% on average (about 13-fold in a rate at 280 °C), and by far more with bulky ligands, so it's shifted to match a like calculated state where there is one. Every site is taken to cover 0.2 nm², to match the calculated one, to ignore its neighbours and to trap each molecule that strikes it while it's empty. Desorption follows from that by detailed balance. “At once” marks a constant over kT/h, about 10¹³ s⁻¹, where this theory fails and no spread is given. A reaction's rate is how fast an unreacted site is converted for good, if that were its only reaction. A product can fall back until its by-product leaves, or until a further step uses it up, which is assumed to take a second. Only the time that a site spends unreacted is counted, so a rate can exceed that step's. The rate includes the wait for a molecule, so it can't exceed the collisions, and methods that all reach that limit may still differ on the barrier. Tunnelling, other conformers and a weakly bound molecule's free gliding are left out, so the spread isn't the whole error. These are single steps on an ideal face, and not rates of growth."}, "known_errors": ["This method's transition states missed our check against measurements: r²SCAN+rVV10 put 18 of 19, mostly of small molecules on silicon and metals, lower against the gas than experiments do, and was off by 0.38 eV on average (76% of their mean size, or 3.7 decades in a rate at 250 °C), and rev-vdW-DF2 by 0.30 eV (59%). A second check judged r²SCAN+rVV10's mean errors by pass marks that we fixed beforehand. Its measurements are mostly of small molecules, and its desorptions mostly of weakly bound ones, near 200 K. The 55 free-energy barriers to desorption from metals were 22% off, mostly too high, which passes, but is no better than guessing one value for all (rev-vdW-DF2 was 30% off, mostly too low, and misses). Without Au and Ag r²SCAN+rVV10's error is 32%, which would miss. The 31 on bare oxides and graphite were 18% off, which passes (rev-vdW-DF2 was 29% off, and misses). The 20 prefactors of desorption were 1.5 decades off, mostly too high, which only just passes, but is no better than guessing one value for all. The 16 free-energy barriers to a first reaction on metals were 26% off, mostly too low, which misses (rev-vdW-DF2 was 26% off, mostly too low, and misses). The 14 free-energy barriers to a layer's decomposition on metals were 51% off, mostly too high, which misses, and is no better than guessing one value for all (rev-vdW-DF2 was 50% off, and misses). The worst was four times too high, in a perfect layer that left its fragments no free site, and 3 more layers gave no value. The 10 chances that a precursor reacts at a collision were 4.2 decades off, too high in 8, which misses, and is no better than guessing one value for all (rev-vdW-DF2 was 4.0 decades off, too high in 8, and misses). About half of those references are our estimates from the dose that saturates a face, whereas the calculation is for its best site. The 12 chances that H₂ or CH₄ reacts at a collision with a metal were 1.6 decades off, too high in 12, which passes (rev-vdW-DF2 was 1.0 decades off, too high in 10, and passes). The 43 full layers' densities were 27% off, which misses. On metals the outcome was right for 42 of 43 molecules that react on heating, and 18 of 27 that leave whole, which misses. Another 5 of its slowest cases hadn't ended. No rate was checked for a precursor of Mo, Ru or Hf, on a native oxide, or for any precursor on a layer.", "The layer is one packing in a small periodic cell, on an ideal slab, and a missing molecule repeats in every cell. A real layer has a range of gaps, and boundaries and dirt, and can spread aside to make room. A co-reactant can also change it, as by hydrolysing a silane's remaining ligands. So these numbers don't say whether a real film grows. No barrier in a layer has been checked against a measurement.", "Forty cases on layers were searched again, from another seed and with twice the effort. In r²SCAN+rVV10, 76 bound states moved by 0.06 eV on average (5% of the binding), and three were lower by 0.2 to 0.9 eV. 126 reactions' tops moved by 0.15 eV (13% of their mean distance from the gas's level): 12 were lower by 0.2 to 1.3 eV, and 14 higher by 0.2 to 1.0. So the fastest rate at 250 °C moved over a hundredfold on 17 of 75 faces. Both searches share their potentials and their rules for sites, and can miss the same path.", "Outside the rates, energies are electronic ones, extrapolated to no smearing, with no zero-point, thermal or entropy terms and no spin–orbit coupling. They hold for this slab and coverage, and the slab's size wasn't varied for this case.", "These are calculated steps on ideal slabs, and no forecast of whether or where a film grows, even where the methods agree. A rule that we built on such steps called 22 of 50 published cases of selective deposition rightly (44%), where always saying “no selectivity” gets 25.", "The SiO₂ slab isn't in its lowest form. The values here count from the slab as it was prepared, unless they say otherwise."], "doubts": ["This is one patch of 1.5 nm² of one glass, whose sites differ from each other and from other patches'. It has strained small rings, and hollows about 5 Å deep."], "on_the_full_layer": {"the_layer_alone": {"room_above_the_roomiest_site_Å": 3.3, "gap_eV": {"r²SCAN+rVV10": 5.14, "HSE06-D3(BJ)": 6.13}, "band_edges_from_the_vacuum_eV": {"r²SCAN+rVV10": {"highest_filled": -6.34, "lowest_empty": -1.2}, "HSE06-D3(BJ)": {"highest_filled": -7.08, "lowest_empty": -0.95}}, "dipole_e_Å": 0.07}, "binding": {"value": {"quantity": "adsorption energy of the whole precursor, which is negative where it binds", "eV": {"r²SCAN+rVV10": -0.66, "HSE06-D3(BJ)": -0.81, "optB88-vdW": -0.87, "rev-vdW-DF2": -0.62}, "agreement": "The slab's 4 methods with dispersion agree on the sign, and span 0.25 eV, or 38% of r²SCAN+rVV10's value."}, "held_by": "no bond or hydrogen bond, going by distances", "shortest_distances_Å": {"its Cl to the face's O": 3.08}, "height_of_its_Mo_above_the_undisturbed_layer's_highest_heavy_atom_Å": 0.2, "bader_charge_of_the_bound_molecule_e": -0.02}, "reactions": [{"sort": "exchange of its Cl with the face's O–H", "equation": "O–H* + MoCl₅ → O–MoCl₄* + HCl"}, {"sort": "an attack at the inhibitor's own N–H", "equation": "[C₇H₁₇NO₂Si]H* + MoCl₅ → [C₇H₁₇NO₂Si]MoCl₄* + HCl"}], "not_searched": ["The clean face's reaction MoCl₅ → MoCl₄* + Cl* wasn't searched here."], "rates": {"celsius": [250, 400, 550], "gas_pressure_Pa": 10, "log10_collisions_with_a_site_per_second": [4.1, 4.1, 4.0], "the_whole_molecule": {"vibrations": "estimated", "entropy_of_adsorption_J_per_mol_K_at_400_C_and_1_bar": -166, "desorption": {"log10_prefactor_per_second_at_400_C": 16.5, "arrhenius_activation_energy_eV_at_400_C": {"r²SCAN+rVV10": 0.51, "rev-vdW-DF2": 0.47, "optB88-vdW": 0.73, "HSE06-D3(BJ)": 0.67}, "log10_rate_constant_per_second": {"r²SCAN+rVV10": [11.6, 12.7, "at once"], "rev-vdW-DF2": [12.0, 13.0, "at once"], "optB88-vdW": [9.5, 11.1, 12.1], "HSE06-D3(BJ)": [10.1, 11.6, 12.5], "spread": [2.5, 1.9, null]}}, "log10_share_of_sites_taken_if_it_did_not_react": {"r²SCAN+rVV10": [-7.4, -8.6, -9.4], "rev-vdW-DF2": [-7.8, -8.9, -9.6], "optB88-vdW": [-5.3, -7.0, -8.0], "HSE06-D3(BJ)": [-6.0, -7.5, -8.4], "spread": [2.5, 1.9, 1.6]}}, "reactions": [{"equation": "O–H* + MoCl₅ → O–MoCl₄* + HCl"}, {"equation": "[C₇H₁₇NO₂Si]H* + MoCl₅ → [C₇H₁₇NO₂Si]MoCl₄* + HCl, where the inhibitor's group is in square brackets", "vibrations": "calculated and estimated", "over_its_transition_state_from_the_bound_molecule": {"log10_prefactor_per_second_at_400_C": 12.8, "arrhenius_activation_energy_eV_at_400_C": {"r²SCAN+rVV10": 0.32, "rev-vdW-DF2": 0.35, "optB88-vdW": 0.43, "HSE06-D3(BJ)": 0.43}, "log10_rate_constant_per_second": {"r²SCAN+rVV10": [9.7, 10.4, 10.8], "rev-vdW-DF2": [9.4, 10.1, 10.6], "optB88-vdW": [8.7, 9.6, 10.2], "HSE06-D3(BJ)": [8.7, 9.6, 10.2], "spread": [1.0, 0.8, 0.6]}}, "log10_reverse_rate_constant_per_second": {"r²SCAN+rVV10": [8.6, 9.3, 9.8], "rev-vdW-DF2": [8.4, 9.1, 9.6], "optB88-vdW": [8.1, 8.9, 9.4], "HSE06-D3(BJ)": [7.0, 8.0, 8.7], "spread": [1.6, 1.3, 1.1]}, "desorption_of_its_by_product": {"log10_rate_constant_per_second": {"r²SCAN+rVV10": ["at once", "at once", "at once"], "rev-vdW-DF2": ["at once", "at once", "at once"], "optB88-vdW": [12.9, "at once", "at once"], "HSE06-D3(BJ)": ["at once", "at once", "at once"]}}, "log10_chance_that_a_colliding_molecule_reacts_before_it_leaves": {"r²SCAN+rVV10": [-1.9, -2.4, -2.6], "rev-vdW-DF2": [-2.6, -2.9, -3.0], "optB88-vdW": [-0.9, -1.5, -1.9], "HSE06-D3(BJ)": [-1.5, -2.0, -2.3], "spread": [1.7, 1.4, 1.1]}, "log10_rate_per_site_per_second_if_it_were_the_only_reaction": {"r²SCAN+rVV10": [2.2, 1.7, 1.5], "rev-vdW-DF2": [1.6, 1.2, 1.0], "optB88-vdW": [3.3, 2.6, 2.1], "HSE06-D3(BJ)": [2.7, 2.1, 1.8], "spread": [1.7, 1.4, 1.1]}}]}}, "on_the_layer_with_one_molecule_missing": {"the_layer_alone": {"room_above_the_roomiest_site_Å": 5.2, "gap_eV": {"r²SCAN+rVV10": 5.17, "HSE06-D3(BJ)": 6.21}, "band_edges_from_the_vacuum_eV": {"r²SCAN+rVV10": {"highest_filled": -6.5, "lowest_empty": -1.33}, "HSE06-D3(BJ)": {"highest_filled": -7.33, "lowest_empty": -1.12}}, "dipole_e_Å": -0.01}, "binding": {"value": {"quantity": "adsorption energy of the whole precursor, which is negative where it binds", "eV": {"r²SCAN+rVV10": -1.48, "HSE06-D3(BJ)": -1.51, "optB88-vdW": -1.52, "rev-vdW-DF2": -1.26}, "agreement": "The slab's 4 methods with dispersion agree on the sign, and span 0.26 eV, or 18% of r²SCAN+rVV10's value."}, "held_by": "bonding of its Mo to an inhibitor's N and hydrogen bonding of its Cl to the face's H", "shortest_distances_Å": {"its Cl to the face's H": 2.18, "its Mo to an inhibitor's N": 2.29}, "height_of_its_Mo_above_the_undisturbed_layer's_highest_heavy_atom_Å": -0.9, "bader_charge_of_the_bound_molecule_e": -0.16}, "reactions": [{"sort": "exchange of its Cl with the face's O–H", "equation": "O–H* + MoCl₅ → O–MoCl₄* + HCl"}, {"sort": "an attack at the inhibitor's own N–H", "equation": "[C₇H₁₇NO₂Si]H* + MoCl₅ → [C₇H₁₇NO₂Si]MoCl₄* + HCl"}], "not_searched": ["The clean face's reaction MoCl₅ → MoCl₄* + Cl* wasn't searched here."], "rates": {"celsius": [250, 400, 550], "gas_pressure_Pa": 10, "log10_collisions_with_a_site_per_second": [4.1, 4.1, 4.0], "the_whole_molecule": {"vibrations": "estimated", "entropy_of_adsorption_J_per_mol_K_at_400_C_and_1_bar": -193, "desorption": {"log10_prefactor_per_second_at_400_C": 17.9, "arrhenius_activation_energy_eV_at_400_C": {"r²SCAN+rVV10": 1.47, "rev-vdW-DF2": 1.26, "optB88-vdW": 1.52, "HSE06-D3(BJ)": 1.51}, "log10_rate_constant_per_second": {"r²SCAN+rVV10": [3.7, 6.9, 8.9], "rev-vdW-DF2": [5.8, 8.5, 10.2], "optB88-vdW": [3.2, 6.5, 8.6], "HSE06-D3(BJ)": [3.4, 6.7, 8.7], "spread": [2.6, 2.0, 1.6]}}, "log10_share_of_sites_taken_if_it_did_not_react": {"r²SCAN+rVV10": [-0.1, -2.8, -4.8], "rev-vdW-DF2": [-1.7, -4.4, -6.2], "optB88-vdW": [-0.1, -2.4, -4.6], "HSE06-D3(BJ)": [-0.1, -2.6, -4.6], "spread": [1.6, 2.0, 1.6]}}, "reactions": [{"equation": "O–H* + MoCl₅ → O–MoCl₄* + HCl"}, {"equation": "[C₇H₁₇NO₂Si]H* + MoCl₅ → [C₇H₁₇NO₂Si]MoCl₄* + HCl, where the inhibitor's group is in square brackets", "vibrations": "estimated", "over_its_transition_state_from_the_bound_molecule": {"log10_prefactor_per_second_at_400_C": 13.2, "log10_rate_constant_per_second": {"r²SCAN+rVV10": [-1.3, 1.9, 4.0], "rev-vdW-DF2": [-0.8, 2.3, 4.3], "optB88-vdW": [-1.2, 2.0, 4.1], "HSE06-D3(BJ)": [-1.8, 1.5, 3.7], "spread": [1.0, 0.8, 0.6]}}, "log10_rate_per_site_per_second_if_it_were_the_only_reaction": {"r²SCAN+rVV10": [-1.4, -0.9, -0.9], "rev-vdW-DF2": [-2.5, -2.1, -1.9], "optB88-vdW": [-1.2, -0.4, -0.5], "HSE06-D3(BJ)": [-1.9, -1.0, -1.0], "spread": [1.3, 1.7, 1.4]}}]}}, "run_times": ["annealing of the layer with the learned potential PET-MAD and D3(BJ), 2 runs (129 to 157 atoms): 355 to 602 s each on 16 vCPUs (AMD EPYC, Intel Xeon).", "search for the precursor's poses on the layer with the learned potential PET-MAD and D3(BJ), 2 runs (135 to 163 atoms): 926 to 1,001 s each on 16 vCPUs (AMD EPYC).", "search for the precursor's reaction in the layer with the learned potential PET-MAD and D3(BJ), 4 runs (135 to 163 atoms): 2,230 to 6,849 s each on 16 vCPUs (AMD EPYC).", "r²SCAN+rVV10 relaxation of a molecule in the DFT code, with the learned potential PET-MAD choosing the steps, 2 runs (2 to 6 atoms): 15 to 104 s each on 8 vCPUs (AMD EPYC).", "r²SCAN+rVV10 single point of a molecule in the DFT code, with a search for lower electronic states, 2 runs (2 to 6 atoms): 16 to 59 s each on 8 vCPUs (AMD EPYC).", "r²SCAN+rVV10 relaxation, with the learned potential PET-MAD choosing the steps, 26 runs (129 to 163 atoms): 21 to 2,374 s each on 16 vCPUs (AMD EPYC, Intel Xeon).", "anneals by molecular dynamics, and relaxations with a learned potential, and not DFT, 6 runs (135 to 163 atoms): 122 to 218 s each on one shared H100.", "r²SCAN+rVV10 single point, with a search for lower electronic states, 17 runs (129 to 163 atoms): 61 to 501 s each on 16 vCPUs (AMD EPYC, Intel Xeon).", "r²SCAN+rVV10 search for a saddle in the DFT code, with the learned potential PET-MAD choosing the steps, 8 runs (135 to 163 atoms): 172 to 1,045 s each on 16 vCPUs (AMD EPYC, Intel Xeon).", "rev-vdW-DF2 single point, with a search for lower electronic states, 2 runs (129 to 157 atoms): 84 to 88 s each on 16 vCPUs (Intel Xeon).", "optB88-vdW single point, with a search for lower electronic states, 2 runs (129 to 157 atoms): 46 to 80 s each on 16 vCPUs (AMD EPYC, Intel Xeon).", "HSE06-D3(BJ) single point, with a search for lower electronic states, 2 runs (129 to 157 atoms): 171 to 215 s each on 16 vCPUs (AMD EPYC).", "rev-vdW-DF2 single point of a molecule in the DFT code, with a search for lower electronic states, 2 runs (2 to 6 atoms): 15 to 35 s each on 8 vCPUs (AMD EPYC).", "optB88-vdW single point of a molecule in the DFT code, with a search for lower electronic states, 2 runs (2 to 6 atoms): 11 to 36 s each on 8 vCPUs (AMD EPYC).", "HSE06-D3(BJ) single point of a molecule in the DFT code, with a search for lower electronic states (6 atoms): 16 s on one H200.", "HSE06-D3(BJ) single point of a molecule in the DFT code, with a search for lower electronic states (2 atoms): 14 s on 8 vCPUs (AMD EPYC).", "rev-vdW-DF2 single points on 7 structures in the DFT code, with a search for lower electronic states, 2 runs (135 to 163 atoms): 1,698 to 1,937 s each on 16 vCPUs (Intel Xeon).", "optB88-vdW single points on 7 structures in the DFT code, with a search for lower electronic states, 2 runs (135 to 163 atoms): 512 to 580 s each on 16 vCPUs (AMD EPYC).", "HSE06-D3(BJ) single points on 7 structures in the DFT code, with a search for lower electronic states, 2 runs (135 to 163 atoms): 3,030 to 5,545 s each on 16 vCPUs (AMD EPYC, Intel Xeon).", "r²SCAN+rVV10 force constants by finite differences in the DFT code, 6 runs (129 to 163 atoms): 279 to 5,560 s each on 16 vCPUs (AMD EPYC, Intel Xeon).", "r²SCAN+rVV10 force constants by finite differences in the DFT code (6 atoms): 446 s on 8 vCPUs (AMD EPYC)."]}